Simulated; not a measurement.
{"formula": "Sc4BS3", "space_group": "Cmmm", "property": "surface energy and work function", "of": {"face": "(2 0 1)", "termination": "Sc, with Sc2BS3 at 0.13 Å beneath it as cut"}, "method": {"name": "r²SCAN on a slab", "program": "dft", "known_error": "In our r²SCAN tests, work functions were 0.2 eV too low on average and up to 0.7 (37 faces of 16 crystals), and five elements' mean surface energies within 21% of measurement; compounds' are untested."}, "notes": ["The surface stress is rough: in our test on one face of a metal, it went from 0.8 to 1.9 N/m with the mesh and the thickness.", "The cut breaks 16.9 Sc–Sc (3.31 to 3.62 Å), 11.3 Sc–S (2.59 to 2.72 Å) and 3.8 Sc–B (2.45 Å) bonds per nm², for the two new faces together.", "The slab is bare and stoichiometric. A learned potential (PET-OMat) chose its cut and starting positions, from which r²SCAN relaxed it. A reconstruction may have been missed, and no other thickness was tried."], "values": {"surface_energy_J_per_m2": 0.83, "work_function_eV": 3.3, "tensile_surface_stress_averaged_over_directions_N_per_m": 1.7, "outer_atoms_move_out_from_slab_middle_A": {"Sc": -0.26}}, "structure": {"cell": {"a": 7.364, "b": 10.317, "c": 3.617}, "sites": [["Sc", "4g", 0.2754, 0, 0], ["Sc", "4j", 0, 0.2687, 0.5], ["B", "2c", 0.5, 0, 0.5], ["S", "2d", 0, 0, 0.5], ["S", "4e", 0.25, 0.25, 0]], "relaxed_in": "r²SCAN", "starting_structure": "a calculated one from the Alexandria database", "slab": {"atoms": 32, "thickness_A": 10.3, "surface_cell": {"a": 7.3, "b": 7.3, "gamma": 90.0}}}, "ground_state": {"method": "r²SCAN", "program": "dft", "energy_above_hull_meV_per_atom": 21, "magnetic_order": "none"}, "run_times": {"this_property": ["The learned potential PET-OMat, first guess at the structure, which DFT may not use (8 atoms): 12 s on 4 vCPUs (AMD EPYC).", "The learned potential PET-OMat, screening and relaxations of candidate slabs, 3 runs (at most 112 atoms): from 32 s (1 face) to 3.3 min (13 faces) on 16 vCPUs, summing to 4.5 min.", "r²SCAN relaxation in a fixed cell (32 atoms, 25 k-points, cell with vacuum, 4 steps): 53 s on 4 vCPUs (Intel Xeon 6975P-C).", "r²SCAN single point, 3 runs: from 34 s (8 atoms, 1,560 k-points) to 1.7 min (32 atoms, 64 k-points, cell with vacuum) on 4 vCPUs (Intel Xeon), summing to 3.1 min.", "r²SCAN relaxation in a fixed cell, 2 runs (cell with vacuum): 20 s (24 atoms, 50 k-points, 5 steps) and 92 s (48 atoms, 30 k-points, 4 steps) on 16 vCPUs.", "r²SCAN single point, 3 runs: from 19 s (24 atoms, 120 k-points, cell with vacuum) to 56 s (48 atoms, 72 k-points, cell with vacuum) on 16 vCPUs, summing to 1.7 min.", "Together these used 2.4 vCPU-hours.", "These runs were for 3 cuts of its faces together."]}}